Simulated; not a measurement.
{"formula": "Ti3SnH", "space_group": "Pm-3m", "property": "electron–phonon coupling and superconductivity", "method": {"name": "An attempt at harmonic phonons and their coupling to the electrons by linear response in r²SCAN, without spin–orbit coupling, and then at the isotropic Eliashberg equations, with an assumed μ* of 0.13, the conventional value (arXiv:cond-mat/9604124), which we take at the phonons' root mean square energy", "program": "dft", "known_error": "In our tests on 39 superconductors it gave 0.3 to 5.5 times the measured transition temperature, and typically 1.3 times, on 20 its λ was typically 1.5 times the value inferred from experiment, and a few metals that hardly superconduct, or don't, got transitions of up to 12 K."}, "caution": "Some of these results are doubtful; see the notes after them.", "values": {"electron_phonon_coupling_lambda": null, "superconducting_temperature_K": null}, "structure": {"cell": {"a": 4.167}, "sites": [["Ti", "3c", 0, 0.5, 0.5], ["Sn", "1a", 0, 0, 0], ["H", "1b", 0.5, 0.5, 0.5]], "relaxed_in": "r²SCAN", "starting_structure": "a calculated one from the Materials Project"}, "ground_state": {"method": "r²SCAN", "program": "dft", "energy_above_hull_meV_per_atom": 0, "magnetic_order": "antiferromagnetic", "kind_of_order_is_decided_in_this_method": false}, "notes_on_the_results": {"notes": ["No value is given. The ground state has moments, which a run in PBEsol didn't keep, and this calculation is of the crystal without them.", "The run's numbers follow all the same. They may be far off.", "The DFT code relaxed the crystal again in r²SCAN, where its volume is 0.4% smaller. Linear response gave its harmonic phonons and their coupling to the electrons, on a mesh that stands for a supercell 12 Å wide. The electrons' smearing of 0.4 eV, with which the phonons were calculated, can hide a weak charge-density wave. For the sums over the Fermi surface, the phonons and their coupling were interpolated onto a much denser mesh.", "Coupling: λ = 1.17, with 1.26 states per eV per atom at r²SCAN's Fermi level. The density of states is averaged over much less than 0.1 eV, and a mean over that range differs from it. The phonons that couple have a logarithmic mean of 15.6 meV and a root mean square of 21.6 meV, so λ⟨ω²⟩ = 547 meV². That product goes inversely as the mass of the atoms that move, so it weighs light atoms most, and compares the strength of scattering only between crystals of like masses. The highest phonon is 124.0 meV.", "Phonons under 16.4 meV give half of λ. By wavevector, the 39% of the zone that couples most strongly gives half. The three lowest of the 15 branches give 52%. By the atoms that move, Ti gives 0.76, Sn gives 0.40 and H gives 0.01.", "Transition: the isotropic Eliashberg equations give 14.1 K with an assumed repulsion of μ* = 0.13 at the phonons' root mean square energy, 16.4 K with 0.10 and 11.9 K with 0.16. McMillan's formula gives 14.0 K, and Allen and Dynes's 15.1 K.", "The anisotropic equations, which let the gap vary over the Fermi surface as it can in a clean crystal, and follow the density of states away from the Fermi level, give 15.3 K. At a quarter of that temperature, the middle 90% of the states at the Fermi level have gaps of 1.79 to 3.23 meV, a spread of 56% of their mean.", "The coupling makes the electrons 1 + λ = 2.17 times as heavy, and with that their heat capacity over the temperature is γ = 32.25 mJ/(mol K²) per formula unit. The bands alone give a plasma energy of E = 2.8 eV and a Fermi speed of v = 0.18 × 10⁶ m/s, in the mean over directions. Without defects, the London penetration depth is then ħc√(1 + λ)/E = 104 nm. Mitrović's fit gives a superconducting gap of Δ = 2.44 meV for the isotropic transition, and so a coherence length of ħv/(πΔ(1 + λ)) = 7.3 nm.", "With an eighth of the points on the mesh for the Fermi surface, λ comes out 1% lower, and the transition 0.3 K lower. The density of states on the mesh for the Fermi surface is 5% above the converged one, so λ is probably about as much too high. The figure that is given for the states at the Fermi level is the converged one, and not the mesh's. The phonons' own mesh wasn't refined. The phonons were calculated directly at none of the wavevectors that would double the primitive cell, so an instability there could be missed.", "The Fermi level lies on a narrow peak, where the density of states is 26% above its mean over about 0.2 eV either way. The smeared phonons don't feel that peak, and scattering would wash it out, so λ may be too high. Spin fluctuations are left out, and if they are strong here they would lower the transition, or remove it.", "What hydrogen's large zero-point motion does beyond harmonic phonons is left out, which can make the transition several times too high.", "The remaining notes are on the crystal's structure and ground state.", "The magnetic order is undecided, since the lowest states are too close to rank with confidence. DFT often gives a metal weak moments that the real one lacks, so this one's may not be real.", "In its magnetic order, a distortion strains the crystal by up to 0.4%, which is averaged out in the structure that is given."]}, "run_times": {"this_property": ["r²SCAN single point, 2 runs (5 atoms): 5 s (128 k-points) and 8 s (1,372 k-points) on 4 vCPUs (Intel Xeon).", "r²SCAN relaxation (5 atoms, 500 k-points, 4 steps): 8 s on 4 vCPUs (Intel Xeon).", "r²SCAN DFPT electron–phonon coupling with its ground state, Boltzmann resistivity and Eliashberg equations (5 atoms, 9×9×9 k-mesh, 3×3×3 q-mesh, 24×24×24 fine k- and q-mesh): 2.4 min on 16 vCPUs (AMD EPYC).", "Together these used 40 vCPU-minutes."]}}